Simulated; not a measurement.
{"formula": "C21H14N2O2", "space_group": "P-1", "property": "orbital make-up of the electronic states", "method": {"name": "r²SCAN+rVV10, with Löwdin's projections of the states", "program": "our DFT code", "known_error": "In our tests on 61 crystals, our DFT code and VASP agreed within 0.05 eV on a centre and 1 point on a share nine times in ten, but another choice of orbitals often changes a share by 10 to 60% of itself, and typically moves a centre by 0.1 eV, or by 0.3 for an early metal's d and 0.7 for a metal's p."}, "notes": ["Our DFT code projects the states on free atoms' orbitals, made orthogonal by Löwdin's method, and our own script averages over energy, so counts and shares are approximate.", "A shell's centre is the mean energy of the middle 80% of its filled states, over all its element's atoms, and its marks are the means around their 10% and 90% points. Its count includes its share of the bonds, so a formally empty shell has one too.", "Energies are from the valence-band top, and states are counted down to −12 eV. A shell may have gaps between its marks, so its centre is a mean and needn't be a level. Weight in a distant band can pull a mark far out, and the centre too.", "The shares of the highest filled and the lowest empty state are means over any states that are degenerate with them. Those within 0.3 eV can differ, since a flatter band nearby can outweigh that state.", "The rest of the states lies in shells that aren't named, such as most elements' outer s, or in no orbital, as between the atoms."], "caution": "Some of these results are doubtful; see the notes after them.", "values": {"filled_shells": {"C 2p": {"electrons_per_atom": 2.8, "centre_eV": -5.27, "lower_mark_eV": -9.8, "upper_mark_eV": -1.7}, "H 1s": {"electrons_per_atom": 0.7, "centre_eV": -6.33, "lower_mark_eV": -10.2, "upper_mark_eV": -3.5}, "O 2p": {"electrons_per_atom": 4.4, "centre_eV": -4.36, "lower_mark_eV": -9.1, "upper_mark_eV": -2.2}, "N 2p": {"electrons_per_atom": 2.7, "centre_eV": -5.89, "lower_mark_eV": -9.3, "upper_mark_eV": -1.3}}, "shares_within_0.3_eV_of_the_valence_band_top_percent": {"C 2p": 90, "N 2p": 7, "O 2p": 1, "the rest": 1}, "shares_within_0.3_eV_of_the_conduction_band_bottom_percent": {"C 2p": 47, "O 2p": 29, "N 2p": 20, "the rest": 3}, "shares_of_the_highest_filled_state_percent": {"C 2p": 88, "N 2p": 8, "O 2p": 3, "the rest": 1}, "shares_of_the_lowest_empty_state_percent": {"C 2p": 51, "O 2p": 28, "N 2p": 18, "the rest": 3}}, "structure": {"cell": {"a": 8.212, "b": 8.629, "c": 11.226, "alpha": 76.77, "beta": 83.88, "gamma": 75.1}, "sites": [["C", "2i", -0.0045, 0.2876, 0.0636], ["C", "2i", 0.0427, 0.7202, 0.8115], ["C", "2i", 0.0783, 0.2906, 0.2603], ["C", "2i", 0.1525, 0.3047, 0.0099], ["C", "2i", 0.1665, 0.7045, 0.4155], ["C", "2i", 0.1844, 0.862, 0.384], ["C", "2i", 0.2225, 0.4349, 0.5516], ["C", "2i", 0.2356, 0.3152, 0.208], ["C", "2i", 0.2493, 0.5923, 0.5168], ["C", "2i", 0.2719, 0.3193, 0.082], ["C", "2i", 0.2872, 0.9134, 0.4529], ["C", "2i", 0.2708, 0.1609, 0.682], ["C", "2i", 0.3004, 0.3208, 0.6502], ["C", "2i", 0.3603, 0.6412, 0.5842], ["C", "2i", 0.3738, 0.8066, 0.5487], ["C", "2i", 0.3551, 0.0446, 0.7734], ["C", "2i", 0.4171, 0.3638, 0.7165], ["C", "2i", 0.4338, 0.4407, 0.2471], ["C", "2i", 0.4458, 0.525, 0.6833], ["C", "2i", 0.4943, 0.763, 0.1918], ["C", "2i", 0.475, 0.0837, 0.8355], ["H", "2i", 0.0522, 0.2826, 0.3578], ["H", "2i", 0.0907, 0.6616, 0.3626], ["H", "2i", 0.1221, 0.9465, 0.3059], ["H", "2i", 0.1654, 0.7344, 0.7725], ["H", "2i", 0.1403, 0.3996, 0.4987], ["H", "2i", 0.178, 0.3085, 0.9129], ["H", "2i", 0.1816, 0.133, 0.6304], ["H", "2i", 0.3011, 0.0387, 0.428], ["H", "2i", 0.3332, 0.9224, 0.7978], ["H", "2i", 0.3952, 0.3318, 0.0419], ["H", "2i", 0.3971, 0.7427, 0.1438], ["H", "2i", 0.4088, 0.5219, 0.1575], ["H", "2i", 0.4548, 0.8479, 0.5978], ["H", "2i", 0.4533, 1.0103, 0.0952], ["O", "2i", 0.0959, 0.724, 0.1205], ["O", "2i", 0.2777, 0.7118, 0.9659], ["N", "2i", 0.1332, 0.7175, 0.0124], ["N", "2i", 0.3484, 0.3307, 0.2852]], "relaxed_in": "r²SCAN+rVV10", "starting_structure": "a measured one from the Crystallography Open Database"}, "ground_state": {"method": "r²SCAN+rVV10", "program": "our DFT code", "energy_above_hull_meV_per_atom": 289, "magnetic_order": "none"}, "notes_on_the_results": {"notes": ["What a shell has below the lowest energy that is counted, as in the 2s bands of N, O and F, is left out, so its count can be short. That limit may run through a band here, so the marks and centres of H 1s may depend on it.", "The remaining notes are on the crystal's structure and ground state.", "Its volume ends 7% smaller than in the measured structure from which it began. The calculation leaves out thermal and zero-point expansion.", "In our tests on crystals of molecules, so narrow a gap in r²SCAN+rVV10 was typically 25 to 40% narrower than HSE06's, which may itself be too narrow."]}, "run_times": {"this_property": ["Our DFT code, r²SCAN+rVV10 single point with density of states (78 atoms, 36 k-points, 245-point k-mesh for the density of states): 3.0 min on 16 vCPUs (AMD EPYC)."]}}